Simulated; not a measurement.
{"formula": "Ca2MgZn16", "space_group": "R3m", "property": "Bader charges", "method": {"name": "r²SCAN, with Bader's analysis of the density", "program": "our DFT code", "known_error": "In our tests on over 100 crystals, our DFT code's and VASP's mean charges of an element differed by 0.01 e in the median, and by about 0.3 e at most, in perchlorates, where our DFT code's match a calculation with all the electrons."}, "notes": ["Sites are numbered by element in the order of the structure's list, and are given only where an element's atoms differ by 0.05 e or more.", "A Bader charge is not an oxidation state: in a salt it's usually smaller, and in an alloy it also counts how the atoms share the space.", "Our own script averages the atoms' charges, and gives any maximum of the density on a bond between two like atoms of a non-metal or metalloid to those atoms.", "Electrons between the atoms, as in an electride, count as an atom's unless the density has a maximum there."], "values": {"mean_charges_e": {"Ca": 1.35, "Mg": 1.52, "Zn": -0.26}, "charges_of_unlike_sites_e": {"Zn1": -0.31, "Zn2": -0.34, "Zn3": -0.31, "Zn4": -0.21, "Zn5": -0.22}, "mean_basin_volumes_Å3": {"Ca": 14.0, "Mg": 6.3, "Zn": 17.0}}, "structure": {"cell": {"a": 9.004, "c": 13.073}, "sites": [["Ca", "3a", 0, 0, 0], ["Ca", "3a", 0, 0, 0.3157], ["Mg", "3a", 0, 0, 0.5645], ["Zn", "3a", 0, 0, 0.7709], ["Zn", "9b", 0.1632, 0.8368, 0.1442], ["Zn", "9b", 0.1686, 0.8314, 0.4912], ["Zn", "9b", 0.17, 0.83, 0.8369], ["Zn", "18c", 0, 0.2975, 0.6579]], "relaxed_in": "r²SCAN", "starting_structure": "a calculated one from the Alexandria database"}, "ground_state": {"method": "r²SCAN", "program": "our DFT code", "energy_above_hull_meV_per_atom": 18, "magnetic_order": "none"}, "run_times": {"this_property": ["Our DFT code, r²SCAN single point with Bader charges (19 atoms, 400 k-points): 35 s on 16 vCPUs (AMD EPYC)."]}}